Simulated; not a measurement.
{"formula": "SrCo2SbN", "space_group": "Cmcm", "property": "plasma frequency and Fermi velocity", "method": {"name": "r²SCAN", "program": "The DFT code and BoltzTraP2 26.3.1", "known_error": "In our tests on 28 metals, its plasma frequencies missed the measured ones by 13% in the median and were mostly too high, most of all in the magnets Fe and FeSn, at 1.7 and 2.6 times the measured."}, "notes": ["BoltzTraP2 interpolated the bands from 3540 irreducible k-points. The sums over the Fermi surface are at 300 K, without spin–orbit coupling, averaged over magnetic domains. The plasma frequency is Drude's, unscreened. All electrons are taken to have one mean free path λ, which isn't calculated. Correlations that make electrons heavier are left out.", "These are the figures of the magnetic order that is given, and can change much with that order.", "The remaining notes are on the crystal's structure and ground state.", "r²SCAN can give a metal moments that are too large, or that the real one lacks, and can choose the wrong order.", "r²SCAN puts the magnetic metals Cr, Fe and Co too low in energy beside many of their compounds, so this crystal's energy above the hull may be too high."], "caution": "Some of these results are doubtful; see the notes after them.", "structure": {"cell": {"a": 4.136, "b": 11.757, "c": 6.935}, "sites": [["Sr", "4c", 0, 0.4482, 0.25], ["Co", "8f", 0, 0.1424, 0.0653], ["Sb", "4c", 0, 0.7277, 0.25], ["N", "4a", 0, 0, 0]], "relaxed_in": "r²SCAN", "starting_structure": "a calculated one from the Alexandria database"}, "values": {"plasma_frequency_eV": 1.27, "rms_fermi_velocity_1e5_m_per_s": 2.13, "resistivity_times_mean_free_path_1e-16_ohm_m2": 72.7, "lowest_plasma_frequency_eV": 1.19, "highest_plasma_frequency_eV": 1.33, "resistivity_times_mean_free_path_along_best_axis_1e-16_ohm_m2": 70.3, "resistivity_times_mean_free_path_along_worst_axis_1e-16_ohm_m2": 74.6}, "ground_state": {"method": "r²SCAN", "program": "dft", "energy_above_hull_meV_per_atom": 66, "magnetic_order": "antiferromagnetic"}, "notes_on_the_results": {"notes": ["The plasma frequency is 1.33 eV along b, 1.27 along a and 1.19 along c, with a root mean square of 1.27. On their own k-mesh, these sums have 0.23 states per eV and atom at the Fermi level.", "The resistivity times λ is 70.3 × 10⁻¹⁶ Ω m² along b, 73.4 along c and 74.6 along a, with a harmonic mean of 72.7.", "In this method it has few carriers, whose number rests on a slight overlap of the bands, so these figures are only rough.", "The remaining notes are on the crystal's structure and ground state.", "In its magnetic order, a distortion strains the crystal by up to 0.4% and shifts atoms by up to 0.03 Å, which is averaged out in the structure that is given."]}, "run_times": {"this_property": ["r²SCAN single point with band energies, 19 runs (20 atoms, 336 k-points, spin-polarised): from 61 s (bands at 70 k-points) to 3.1 min (bands at 415 k-points) on 16 vCPUs (AMD EPYC), summing to 41 min.", "BoltzTraP2, band interpolation and Boltzmann transport, 4 runs (20 atoms, 16 bands): from 4 s (70 irreducible k-points) to 10 s (1,246 irreducible k-points) on 4 vCPUs (AMD EPYC), summing to 24 s.", "BoltzTraP2, band interpolation and Boltzmann transport (20 atoms, 16 bands, 3,540 irreducible k-points): 39 s on 32 vCPUs (AMD EPYC).", "Together these used 11 vCPU-hours."]}}